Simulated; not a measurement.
{"formula": "(NH3OH)2TiF6·2H2O", "space_group": "P2_1/c", "property": "spin–orbit splittings at the band edges", "method": {"name": "r²SCAN with spin–orbit coupling", "program": "dft", "known_error": "In our tests on 11 semiconductors with no atom heavier than tellurium, r²SCAN's split-off energies were typically 5% under the measured ones (in Carrier and Wei, arXiv:cond-mat/0403409), while its gaps are usually too narrow, and its spin splittings have had only one test against measurement (Sakano et al., arXiv:1205.3005)."}, "notes": ["The bands, and so the gap, were made self-consistent with spin–orbit coupling, with no atom moved.", "The crystal has an inversion, which with time reversal keeps every level twofold, so no band's spins are split.", "Coordinates of k are in the reciprocal axes of the conventional cell.", "The remaining notes are on the crystal's structure and ground state.", "In our tests on five chlorides and bromides, the gap in r²SCAN with a U was up to 1.5 eV too narrow. We have tested no fluoride, whose gap may be several eV too narrow."], "structure": {"cell": {"a": 6.011, "b": 9.954, "c": 7.389, "beta": 110.94}, "sites": [["N", "4e", 0.3938, 0.202, 0.7882], ["H", "4e", 0.1438, 0.6257, 0.1665], ["H", "4e", 0.163, 0.6225, 0.9579], ["H", "4e", 0.2332, 0.2438, 0.778], ["H", "4e", 0.3308, 0.0536, 0.6085], ["H", "4e", 0.4382, 0.1268, 0.8908], ["H", "4e", 0.5261, 0.224, 0.3267], ["Ti", "2a", 0, 0, 0], ["O", "4e", 0.2488, 0.6041, 0.0955], ["O", "4e", 0.3751, 0.1505, 0.6059], ["F", "4e", -0.0286, 0.1452, 0.1533], ["F", "4e", 0.0543, 0.6141, 0.7116], ["F", "4e", 0.3265, 0.0341, 0.0743]], "relaxed_in": "r²SCAN+U+rVV10 (U = 1.4 eV on Ti)", "starting_structure": "a measured one from the Crystallography Open Database"}, "values": {"r²SCAN_gap_without_the_coupling_eV": 4.3, "r²SCAN_gap_with_the_coupling_eV": 4.29, "valence_top_at": "zone-boundary point k = (0.5, 0, 0)", "conduction_bottom_at": "zone-boundary point k = (0.5, 0, 0)", "valence_spin_splitting_meV": 0, "valence_spin_splitting_coefficient_α_eV_Å": 0, "conduction_spin_splitting_meV": 0, "conduction_spin_splitting_coefficient_α_eV_Å": 0}, "ground_state": {"method": "r²SCAN+U+rVV10", "program": "dft", "energy_above_hull_meV_per_atom": 126, "magnetic_order": "none"}, "notes_on_the_results": {"notes": ["Without the coupling, neither edge is a threefold level that lies clear of the other bands, so no split-off energy is given.", "The remaining notes are on the crystal's structure and ground state.", "Its volume ends 5% smaller than in the measured structure from which it began. The calculation leaves out thermal and zero-point expansion."]}, "run_times": {"this_property": ["r²SCAN single point (50 atoms, 24 k-points): 19 s on 4 vCPUs (Intel Xeon).", "r²SCAN single point (50 atoms, 108 k-points): 22 s on 16 vCPUs (AMD EPYC).", "r²SCAN single point with band energies, 3 runs (50 atoms, 24 k-points): from 11 s (bands at 10 k-points) to 31 s (bands at 86 k-points) on 16 vCPUs (AMD EPYC), summing to 59 s.", "r²SCAN+SOC single point with band energies (50 atoms, 24 k-points, with a search for the band edges): 15 min on 16 vCPUs (Intel Xeon).", "Together these used 4.5 vCPU-hours."]}}